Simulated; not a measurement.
{"material": "Ni₄B₃ on ZnSe(001)", "family": "metallic compounds on III–V and II–VI semiconductors", "design": {"semiconductor": "ZnSe", "face": "(001)", "contact": "Ni4B3"}, "name": "Ni₄B₃ on ZnSe(001)", "semiconductor": "ZnSe", "semiconductor_face": "(001)", "contact": "Ni4B3", "contact_structure": "relaxed from COD 1510942", "contact_space_group": "C2/c", "spin": "none, so any magnetic order is left out", "terminating_element": null, "segregated_element": null, "method": "Periodic cells of alternating semiconductor and contact, each with two interfaces and its own orientation of the contact, which takes the strain. The learned potential PET-MAD chose each cell's endings and arrangement. Our DFT code then relaxed all but the semiconductor's middle in r²SCAN (PAW, 480 eV). A barrier joins r²SCAN's Fermi level to the bulk's HSE06 band edges through the electrostatic potential in that middle, with spin–orbit coupling in the valence edge. It and the interface energy are means of the cell's two interfaces. The interface energy is against the bulk semiconductor and the strained contact, whose strain energy is the learned potential's, at the chemical potentials given, which are in the middle of any range that is left free, and against the pure element for any added atoms. That with no reservoir has each cell at the potentials that favour it least, of those that the two crystals allow. A relaxation has settled once its forces are under 0.12 eV/Å and the next step promises under 0.03 eV, or once they are under 0.35 eV/Å and two steps have gained under 0.03 eV.", "check_against_measurements": {"summary": "This method failed its comparison with measurements on such contacts. Against 47 published barriers of cleanly laid contacts on III–V crystals, nearly all pure metals and two on an antimony-covered face, it was 0.30 eV off (root mean square), and 0.19 eV too low on average. The difference between two contacts on one crystal was 0.22 eV off, which is worse than the 0.17 eV of predicting none, though the difference between two semiconductors under one metal did beat that. These compounds, the ordered alloys and interface energies are unchecked. So these values are this method's, and aren't known to be a real contact's.", "properties": {}}, "notes": ["with one cell, the barrier is that of the arrangement found, and another search could give a different one", "every interface is clean and at 0 K; the search lets the outer 3 to 4 Å of each crystal mix, which for a reactive metal can take up most or all of the contact, as that may be only 11 Å thick", "the search is short and can miss the lowest arrangement, and the barriers have no image lowering or band bending", "the k-mesh is shifted to leave out the zone's centre, so states at a band's very edge aren't sampled; a negative barrier means that the Fermi level lies in the band, and its size is rough", "VASP supplied the band edges' small steps from the k-mesh to the true extrema, and the spin–orbit shift", "the comparison with measurements above has no II–VI crystal; in a separate one, electron barriers on ZnS, ZnTe and CdTe were nearly 0.4 eV too low"], "caution": "Some of these results are doubtful; see the notes after them.", "electron_barrier_eV": 1.04, "hole_barrier_eV": 1.25, "hse06_band_gap_eV": 2.29, "interface_energy_J_per_m2": 1.49, "interface_energy_with_no_reservoir_J_per_m2": 1.92, "values_are": "means over the cells", "cells_without_a_result": 0, "barrier_standard_error_eV": 0.14, "barrier_standard_error_is": "from the 0.14 eV by which such a contact's cells usually scatter", "chemical_potentials_against_the_elements_eV": {"Zn": -0.85, "Se": -0.85, "Ni": -0.24, "B": -0.33}, "cells": [{"contact_face": "(11-1)", "contact_strains_percent": [1.4, -2.4], "area_angstrom2": 64.2, "formula": "B46Ni65Se36Zn33", "electron_barrier_eV": 1.04, "hole_barrier_eV": 1.25, "interface_energy_J_per_m2": 1.49, "rough_electron_barriers_at_the_semiconductors_upper_and_lower_faces_from_the_field_in_its_middle_eV": [0.97, 1.12], "k_mesh": [4, 4, 1], "largest_force_eV_per_angstrom": 0.069, "relaxation_settled": true, "thickest_mixed_layer_angstrom": 0.0, "contact_atoms": 111, "contact_atoms_over_3.6_angstrom_from_the_semiconductors": 79, "structure_from_the_learned_potential": {"lattice_angstrom": [[8.015, 0.0, 0.0], [0.0, 8.015, 0.0], [3.712, -3.282, 39.644]], "species": ["Ni", "Ni", "Ni", "Ni", "Ni", "Ni", "B", "B", "B", "B", "B", "B", "Ni", "Ni", "Ni", "Ni", "B", "B", "B", "B", "B", "B", "Ni", "Ni", "Ni", "Ni", "Ni", "Ni", "Ni", "Zn", "Se", "Se", "Se", "Se", "Zn", "Zn", "Zn", "Zn", "Se", "Se", "Se", "Se", "Zn", "Zn", "Zn", "Zn", "Se", "Se", "Se", "Se", "Zn", "Zn", "Zn", "Zn", "Se", "Se", "Se", "Se", "Zn", "Zn", "Zn", "Zn", "Se", "Se", "Se", "Se", "Zn", "Zn", "Zn", "Zn", "Se", "Se", "Se", "Se", "Zn", "Zn", "Zn", "Zn", "Se", "Se", "Se", "Se", "Zn", "Zn", "Zn", "Zn", "Se", "Se", "Se", "Se", "Zn", "Zn", "Zn", "Zn", "Se", "Se", "Se", "Se", "Ni", "Ni", "Ni", "Ni", "Ni", "Ni", "B", "B", "B", "B", "Ni", "Ni", "Ni", "Ni", "B", "B", "B", "B", "B", "B", "Ni", "Ni", "Ni", "Ni", "Ni", "Ni", "Ni", "Ni", "Ni", "Ni", "Ni", "Ni", "B", "B", "B", "B", "B", "B", "Ni", "Ni", "Ni", "Ni", "B", "B", "B", "B", "B", "B", "Ni", "Ni", "Ni", "Ni", "Ni", "Ni", "Ni", "Ni", "Ni", "Ni", "Ni", "Ni", "B", "B", "B", "B", "B", "B", "Ni", "Ni", "Ni", "Ni", "B", "B", "B", "B", "B", "B", "Ni", "Ni", "Ni", "Ni", "Ni", "Ni"], "cartesian_positions_angstrom": [[1.351, 4.642, -16.038], [5.382, 4.631, -16.012], [1.333, 2.107, -15.899], [5.344, 2.103, -15.888], [7.386, 6.238, -15.839], [3.383, 6.235, -15.837], [7.384, 1.649, -15.518], [3.372, 1.656, -15.517], [0.38, 0.101, -15.257], [4.378, 0.116, -15.226], [5.364, 6.533, -15.16], [1.378, 6.539, -15.152], [3.334, 3.601, -14.934], [7.36, 3.588, -14.834], [6.369, 0.176, -14.554], [2.366, 0.199, -14.55], [0.403, 5.194, -14.289], [4.402, 5.176, -14.264], [1.387, 3.62, -14.205], [5.389, 3.596, -14.163], [6.336, 2.09, -14.053], [2.324, 2.138, -14.045], [2.33, 5.455, -13.706], [6.35, 5.485, -13.701], [0.358, 1.616, -13.685], [4.368, 1.679, -13.658], [0.325, 7.034, -13.502], [4.321, 7.024, -13.492], [4.202, 4.027, -12.607], [0.072, 3.97, -12.333], [3.882, 6.008, -11.38], [4.108, 2.021, -11.335], [7.872, 6.138, -11.327], [0.1, 1.836, -11.297], [2.108, 1.988, -9.95], [6.067, 1.972, -9.94], [5.868, 6.034, -9.903], [1.91, 6.03, -9.908], [6.024, 4.002, -8.531], [2.007, 4.003, -8.529], [2.01, 0.005, -8.493], [5.997, 8.015, -8.479], [4.016, 4.009, -7.1], [0.006, 4.008, -7.092], [8.016, -0.003, -7.078], [4.002, -0.0, -7.058], [4.009, 6.002, -5.668], [4.004, 2.012, -5.669], [0.003, 6.008, -5.67], [-0.002, 2.004, -5.673], [6.011, 2.004, -4.25], [6.011, 6.011, -4.25], [2.004, 2.004, -4.25], [2.004, 6.011, -4.25], [6.011, 4.007, -2.834], [6.011, 8.014, -2.834], [2.004, 4.007, -2.834], [2.004, 8.014, -2.834], [0.0, 8.014, -1.417], [0.0, 4.007, -1.417], [4.007, 8.014, -1.417], [4.007, 4.007, -1.417], [0.0, 2.004, 0.0], [0.0, 6.011, 0.0], [4.007, 2.004, 0.0], [4.007, 6.011, 0.0], [2.004, 6.011, 1.417], [2.004, 2.004, 1.417], [6.011, 6.011, 1.417], [6.011, 2.004, 1.417], [2.004, 8.014, 2.834], [2.004, 4.007, 2.834], [6.011, 8.014, 2.834], [6.011, 4.007, 2.834], [4.007, 4.007, 4.25], [4.007, 8.014, 4.25], [0.0, 4.007, 4.25], [0.0, 0.0, 4.25], [4.005, 6.026, 5.686], [4.008, 1.99, 5.658], [-0.004, 6.027, 5.687], [-0.0, 1.99, 5.658], [2.004, 1.952, 7.059], [6.012, 1.952, 7.06], [6.007, 6.076, 7.107], [2.0, 6.075, 7.106], [6.044, 3.988, 8.413], [2.037, 3.988, 8.412], [1.975, 0.034, 8.603], [5.983, 0.034, 8.604], [4.049, 3.812, 9.76], [0.042, 3.812, 9.76], [3.973, 0.077, 10.063], [7.981, 0.077, 10.064], [8.004, 5.835, 11.176], [3.997, 5.835, 11.176], [3.957, 2.14, 11.477], [7.964, 2.14, 11.477], [2.088, 5.425, 12.714], [6.096, 5.425, 12.714], [5.99, 2.574, 12.921], [1.982, 2.574, 12.921], [0.158, 6.948, 13.137], [4.166, 6.948, 13.137], [2.121, 7.22, 13.614], [6.128, 7.22, 13.614], [1.144, 0.75, 13.635], [5.151, 0.75, 13.635], [4.054, 4.146, 13.832], [0.047, 4.146, 13.833], [3.144, 0.798, 14.184], [7.151, 0.798, 14.184], [6.028, 4.144, 14.396], [2.021, 4.144, 14.396], [5.06, 5.743, 14.517], [1.052, 5.743, 14.517], [7.019, 2.681, 14.766], [3.012, 2.681, 14.766], [2.996, 6.058, 15.141], [7.003, 6.058, 15.141], [0.997, 2.182, 15.129], [5.004, 2.182, 15.129], [1.036, 7.672, 15.353], [5.043, 7.672, 15.353], [2.988, 3.924, 16.37], [6.996, 3.924, 16.371], [5.032, 5.51, 16.586], [1.025, 5.51, 16.587], [3.02, 1.488, 16.587], [7.027, 1.488, 16.588], [5.051, 0.997, 16.882], [1.043, 0.998, 16.883], [6.081, 7.461, 17.08], [2.074, 7.461, 17.081], [3.026, 5.818, 17.18], [7.034, 5.817, 17.18], [5.001, 2.896, 17.602], [0.993, 2.897, 17.602], [4.043, 7.478, 17.734], [0.036, 7.478, 17.734], [6.046, 4.523, 18.124], [2.038, 4.524, 18.124], [2.977, 2.918, 18.272], [6.985, 2.918, 18.276], [4.005, 1.364, 18.45], [-0.002, 1.365, 18.453], [6.034, 0.888, 18.77], [2.027, 0.889, 18.77], [4.014, 4.84, 18.778], [0.007, 4.841, 18.78], [6.047, 6.413, 18.9], [2.04, 6.414, 18.901], [4.031, 2.632, 20.047], [0.025, 2.632, 20.052], [6.067, 4.198, 20.174], [2.059, 4.202, 20.174], [4.041, 0.156, 20.178], [0.037, 0.158, 20.178], [6.075, 7.698, 20.485], [2.068, 7.699, 20.49], [7.108, 6.135, 20.654], [3.099, 6.138, 20.654], [4.044, 4.517, 20.818], [0.037, 4.517, 20.821], [6.032, 1.585, 21.225], [2.024, 1.583, 21.225], [5.082, 6.16, 21.314], [1.074, 6.163, 21.319], [7.062, 3.231, 21.774], [3.054, 3.232, 21.772], [3.992, 1.603, 21.89], [-0.012, 1.603, 21.908], [5.023, 8.059, 22.048], [1.016, 8.063, 22.057], [7.056, 7.578, 22.352], [3.046, 7.589, 22.369], [5.052, 3.559, 22.402], [1.046, 3.548, 22.398], [7.089, 5.122, 22.547], [3.076, 5.126, 22.538]]}, "structure_relaxed_in_r2scan": {"lattice_angstrom": [[8.015, 0.0, 0.0], [0.0, 8.015, 0.0], [3.733, -3.277, 39.661]], "species": ["Ni", "Ni", "Ni", "Ni", "Ni", "Ni", "B", "B", "B", "B", "B", "B", "Ni", "Ni", "Ni", "Ni", "B", "B", "B", "B", "B", "B", "Ni", "Ni", "Ni", "Ni", "Ni", "Ni", "Ni", "Zn", "Se", "Se", "Se", "Se", "Zn", "Zn", "Zn", "Zn", "Se", "Se", "Se", "Se", "Zn", "Zn", "Zn", "Zn", "Se", "Se", "Se", "Se", "Zn", "Zn", "Zn", "Zn", "Se", "Se", "Se", "Se", "Zn", "Zn", "Zn", "Zn", "Se", "Se", "Se", "Se", "Zn", "Zn", "Zn", "Zn", "Se", "Se", "Se", "Se", "Zn", "Zn", "Zn", "Zn", "Se", "Se", "Se", "Se", "Zn", "Zn", "Zn", "Zn", "Se", "Se", "Se", "Se", "Zn", "Zn", "Zn", "Zn", "Se", "Se", "Se", "Se", "Ni", "Ni", "Ni", "Ni", "Ni", "Ni", "B", "B", "B", "B", "Ni", "Ni", "Ni", "Ni", "B", "B", "B", "B", "B", "B", "Ni", "Ni", "Ni", "Ni", "Ni", "Ni", "Ni", "Ni", "Ni", "Ni", "Ni", "Ni", "B", "B", "B", "B", "B", "B", "Ni", "Ni", "Ni", "Ni", "B", "B", "B", "B", "B", "B", "Ni", "Ni", "Ni", "Ni", "Ni", "Ni", "Ni", "Ni", "Ni", "Ni", "Ni", "Ni", "B", "B", "B", "B", "B", "B", "Ni", "Ni", "Ni", "Ni", "B", "B", "B", "B", "B", "B", "Ni", "Ni", "Ni", "Ni", "Ni", "Ni"], "cartesian_positions_angstrom": [[1.356, 4.652, -16.055], [5.363, 4.638, -16.029], [1.312, 2.14, -15.886], [5.33, 2.116, -15.879], [7.381, 6.225, -15.845], [3.38, 6.236, -15.837], [7.374, 1.647, -15.525], [3.357, 1.653, -15.516], [0.345, 0.082, -15.245], [4.346, 0.105, -15.211], [5.359, 6.536, -15.187], [1.366, 6.549, -15.18], [3.329, 3.598, -14.939], [7.345, 3.589, -14.839], [6.358, 0.155, -14.564], [2.347, 0.179, -14.555], [0.406, 5.191, -14.304], [4.394, 5.183, -14.278], [1.398, 3.627, -14.224], [5.387, 3.587, -14.182], [6.329, 2.068, -14.058], [2.312, 2.131, -14.055], [2.327, 5.457, -13.719], [6.347, 5.492, -13.712], [0.35, 1.596, -13.68], [4.36, 1.656, -13.66], [0.317, 7.017, -13.492], [4.325, 7.019, -13.486], [4.229, 4.096, -12.608], [0.073, 3.973, -12.342], [3.92, 6.051, -11.347], [4.109, 2.059, -11.354], [7.897, 6.143, -11.301], [0.096, 1.822, -11.3], [2.114, 1.982, -9.958], [6.056, 1.981, -9.948], [5.885, 6.035, -9.883], [1.936, 6.019, -9.91], [6.032, 3.999, -8.517], [2.017, 3.993, -8.523], [2.018, 0.003, -8.487], [6.001, 8.029, -8.467], [4.022, 4.005, -7.104], [0.015, 4.006, -7.095], [8.022, 0.001, -7.08], [4.005, 0.0, -7.056], [4.01, 5.999, -5.664], [4.005, 2.014, -5.661], [0.005, 6.007, -5.668], [0.001, 2.007, -5.665], [6.011, 2.004, -4.25], [6.011, 6.011, -4.25], [2.004, 2.004, -4.25], [2.004, 6.011, -4.25], [6.011, 4.007, -2.834], [6.011, 8.014, -2.834], [2.004, 4.007, -2.834], [2.004, 8.014, -2.834], [0.0, 8.014, -1.417], [0.0, 4.007, -1.417], [4.007, 8.014, -1.417], [4.007, 4.007, -1.417], [0.0, 2.004, 0.0], [0.0, 6.011, 0.0], [4.007, 2.004, 0.0], [4.007, 6.011, 0.0], [2.004, 6.011, 1.417], [2.004, 2.004, 1.417], [6.011, 6.011, 1.417], [6.011, 2.004, 1.417], [2.004, 8.014, 2.834], [2.004, 4.007, 2.834], [6.011, 8.014, 2.834], [6.011, 4.007, 2.834], [4.007, 4.007, 4.25], [4.007, 8.014, 4.25], [0.0, 4.007, 4.25], [0.0, 0.0, 4.25], [4.004, 6.026, 5.678], [4.01, 1.991, 5.653], [-0.004, 6.026, 5.678], [0.003, 1.991, 5.653], [2.007, 1.956, 7.057], [6.014, 1.956, 7.057], [6.006, 6.079, 7.101], [1.999, 6.079, 7.101], [6.034, 3.995, 8.402], [2.027, 3.995, 8.402], [1.981, 0.035, 8.582], [5.988, 0.035, 8.582], [4.037, 3.805, 9.757], [0.03, 3.805, 9.758], [3.979, 0.086, 10.049], [7.986, 0.086, 10.049], [8.045, 5.85, 11.168], [4.037, 5.85, 11.168], [3.971, 2.134, 11.468], [7.978, 2.133, 11.468], [2.077, 5.437, 12.701], [6.085, 5.436, 12.702], [6.013, 2.557, 12.928], [2.005, 2.558, 12.928], [0.149, 6.952, 13.149], [4.156, 6.953, 13.148], [2.101, 7.225, 13.624], [6.108, 7.224, 13.626], [1.13, 0.743, 13.648], [5.137, 0.743, 13.648], [4.063, 4.135, 13.826], [0.056, 4.135, 13.826], [3.122, 0.786, 14.227], [7.13, 0.786, 14.228], [6.045, 4.145, 14.395], [2.037, 4.144, 14.394], [5.047, 5.734, 14.527], [1.039, 5.733, 14.528], [7.024, 2.68, 14.774], [3.017, 2.68, 14.774], [2.986, 6.04, 15.119], [6.995, 6.041, 15.121], [1.007, 2.183, 15.121], [5.014, 2.182, 15.121], [1.001, 7.656, 15.362], [5.007, 7.656, 15.362], [2.996, 3.933, 16.369], [7.005, 3.933, 16.37], [5.038, 5.526, 16.602], [1.03, 5.527, 16.605], [3.028, 1.51, 16.599], [7.036, 1.512, 16.598], [5.045, 0.991, 16.878], [1.037, 0.993, 16.879], [6.043, 7.431, 17.095], [2.036, 7.433, 17.097], [3.024, 5.82, 17.169], [7.031, 5.819, 17.17], [5.03, 2.888, 17.603], [1.023, 2.889, 17.606], [4.017, 7.475, 17.755], [0.01, 7.476, 17.754], [6.034, 4.529, 18.137], [2.026, 4.532, 18.137], [3.014, 2.939, 18.261], [7.021, 2.938, 18.264], [4.012, 1.364, 18.461], [0.004, 1.366, 18.462], [6.033, 0.857, 18.755], [2.026, 0.86, 18.758], [4.003, 4.828, 18.757], [-0.005, 4.828, 18.762], [6.035, 6.401, 18.919], [2.029, 6.403, 18.919], [4.045, 2.649, 20.044], [0.039, 2.648, 20.05], [6.078, 4.22, 20.196], [2.071, 4.224, 20.195], [4.044, 0.183, 20.199], [0.04, 0.188, 20.197], [6.071, 7.697, 20.492], [2.063, 7.701, 20.499], [7.073, 6.117, 20.687], [3.066, 6.126, 20.684], [4.052, 4.52, 20.815], [0.046, 4.518, 20.82], [6.056, 1.581, 21.216], [2.05, 1.583, 21.223], [5.054, 6.166, 21.347], [1.044, 6.171, 21.336], [7.057, 3.237, 21.787], [3.054, 3.24, 21.782], [4.029, 1.637, 21.885], [0.021, 1.629, 21.9], [5.029, 8.067, 22.062], [1.021, 8.067, 22.068], [7.055, 7.558, 22.351], [3.045, 7.572, 22.371], [5.05, 3.556, 22.392], [1.045, 3.539, 22.387], [7.091, 5.114, 22.568], [3.067, 5.119, 22.559]]}}], "notes_on_the_results": {"notes": ["in cell 1 the two interfaces together are rich in the semiconductor's anions, as the search could choose among a face's endings and add atoms; a real contact with fewer to draw on could have another barrier", "the search could add or remove atoms at the chemical potentials given, as if from a reservoir, and the interface energy includes what that gained; had the two crystals been their only source, with pure elements left over, the same cells would give 1.92 J/m², or less if those elements reacted in turn", "the calculated gap is 0.2 to 0.4 eV narrower than the measured one"]}, "run_times": ["structure search with the learned potential PET-MAD, 2 runs (180 to 282 atoms): 1,272 to 2,197 s each on 16 vCPUs (AMD EPYC).", "r²SCAN relaxation in our DFT code (180 atoms): 179 s on 16 vCPUs (AMD EPYC).", "r²SCAN single point in our DFT code (180 atoms): 322 s on 60 vCPUs (AMD EPYC)."]}